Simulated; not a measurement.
{"formula": "La4Te3S4", "space_group": "C2/m", "property": "electric field gradients and quadrupole couplings", "method": {"name": "r²SCAN+rVV10", "program": "dft", "known_error": "In our tests on 74 crystals, 83 quadrupole couplings of various elements lay typically 10% from the measured ones, and within 25% four times in five, though small ones can be far off."}, "notes": ["The gradients are for atoms at rest. Vzz is the tensor's principal value of largest size. A coupling is the size of eQVzz/h, for the isotope's tabulated quadrupole moment Q (Stone, IAEA, INDC(NDS)-0833, 2021). A site's number counts its element's sites in the structure's order.", "Spin–orbit coupling is left out, which can move the gradients at and beside Te. In our tests it moved some heavy elements' by next to nothing, and Bi's in Bi₂Se₃ by over half.", "The remaining notes are on the crystal's structure and ground state.", "The gap in r²SCAN+rVV10 is typically 20 to 30% too narrow, by our tests."], "structure": {"cell": {"a": 7.026, "b": 14.578, "c": 7.009, "beta": 100.59}, "sites": [["La", "8j", 0.2425, 0.3416, 0.7464], ["Te", "2a", 0, 0, 0], ["Te", "4i", 0.3696, 0, 0.6298], ["S", "4g", 0, 0.2759, 0], ["S", "4h", 0, 0.2184, 0.5]], "relaxed_in": "r²SCAN+rVV10", "starting_structure": "a guess, made by putting other elements into another crystal's structure, and relaxing or resizing it with learned potentials"}, "values": {"sites": {"La": {"Vzz_1e21_V_per_m2": 5.22, "asymmetry": 0.25, "Vzz_axis": "at 71° to its shortest bond (to S)", "isotope": "139La", "quadrupole_coupling_size_MHz": 26.0, "highest_NQR_line_MHz": 5.54}, "Te1": {"Vzz_1e21_V_per_m2": -8.71, "asymmetry": 0.67}, "Te2": {"Vzz_1e21_V_per_m2": 73.2, "asymmetry": 0.05}, "S1": {"Vzz_1e21_V_per_m2": -0.47, "asymmetry": 0.28, "isotope": "33S", "quadrupole_coupling_size_MHz": 0.786, "highest_NQR_line_MHz": 0.398}, "S2": {"Vzz_1e21_V_per_m2": -0.9, "asymmetry": 0.32, "isotope": "33S", "quadrupole_coupling_size_MHz": 1.51, "highest_NQR_line_MHz": 0.769}}}, "ground_state": {"method": "r²SCAN+rVV10", "program": "dft", "energy_above_hull_meV_per_atom": 28, "magnetic_order": "none"}, "run_times": {"this_property": ["r²SCAN+rVV10 single point with electric field gradients (11 atoms, 135 k-points): 11 s on 16 vCPUs (AMD EPYC)."]}}